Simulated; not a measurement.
{"series": "Gases splitting across Si–O in organosilicate glass (SiCOH) with one methyl group to three Si", "what_changes": "the gas", "about": "These values are gathered from the members' own records, and the series may have further members that aren't given here. A pair of members is compared in the methods that have both. The methods disagree on it if two put it in opposite orders, each by more than any stated margin, and it's otherwise too close to tell if one is within that margin. Signs are counted likewise. A percentage is null where the mean size is within the margin. Agreement between methods doesn't show that they're right.", "quantities": [{"quantity": "the lowest top over the free gas, in eV", "methods_and_checks": ["Plane-wave PAW DFT in VASP 6.6.1, at Γ, in periodic amorphous cells with no surface, which a learned potential quenched or annealed and DFT relaxed. The learned potential PET-MAD searched the bonds, and r²SCAN+rVV10 repeated a few. The other methods are single points at its structures. A molecule H–Y splits across a bond M–X, to give M–Y and X–H. It reacts, with no second one to help it, and energies have no zero-point term. A top is a path's highest saddle, and its barrier counts from the lowest minimum found before it, inside the film. A lowest value is among the few bonds that DFT repeated, and a typical one is a mean over about three near the potential's median. Energies over the free gas include the strain of making room in a cell of fixed volume, which a surface would spare, and which can outweigh the bonds' own energies in a dense film or for a large molecule. At a metal, Y usually ends among several cations, of which M is only one and needn't be the nearest, so a film's different bonds can give much the same products. In a silicate X may have no second Si, so that the reaction there cuts no bridge between two Si. These reactions missed our thin check against measurements: the lowest energies of reaction were about 1.1 eV (530%) too low, the measured ones lay between our lowest and typical ones, and one of three orders was wrong. In small molecules all four functionals put such tops about 0.2 eV (15%) under CCSD(T)'s, so their agreement doesn't bound the error. A typical value is also unsure by about 0.2 eV (11 to 27%), from the choice of bonds. In films with a metal, a harder search moved values by up to 0.4 eV (about half their size), and a large molecule's typical ones by far more."], "members": [{"member": "H₂", "r²SCAN+rVV10": 2.11, "r²SCAN": 2.2, "rev-vdW-DF2": 2.08, "PBE0-D3(BJ)": 2.05}, {"member": "NH₃", "r²SCAN+rVV10": 0.55, "r²SCAN": 0.77, "rev-vdW-DF2": 0.56, "PBE0-D3(BJ)": 0.56}, {"member": "H₂O", "r²SCAN+rVV10": 0.51, "r²SCAN": 0.69, "rev-vdW-DF2": 0.56, "PBE0-D3(BJ)": 0.59}, {"member": "CH₃OH", "r²SCAN+rVV10": 0.25, "r²SCAN": 0.57, "rev-vdW-DF2": 0.28, "PBE0-D3(BJ)": 0.33}, {"member": "HF", "r²SCAN+rVV10": 0.51, "r²SCAN": 0.64, "rev-vdW-DF2": 0.57, "PBE0-D3(BJ)": 0.65}, {"member": "H₂S", "r²SCAN+rVV10": 1.15, "r²SCAN": 1.43, "rev-vdW-DF2": 1.11, "PBE0-D3(BJ)": 1.12}, {"member": "HCl", "r²SCAN+rVV10": 0.76, "r²SCAN": 0.99, "rev-vdW-DF2": 0.78, "PBE0-D3(BJ)": 0.78}, {"member": "HBr", "note": "M and X stay bonded.", "r²SCAN+rVV10": 0.66, "r²SCAN": 0.93, "rev-vdW-DF2": 0.69, "PBE0-D3(BJ)": 0.63}], "agreement": {"margin": 0.1, "all methods": {"on_each_member's_sign": {"agree": 8, "disagree": 0}, "on_each_pair's_order": {"agree": 20, "disagree": 0, "too_close_to_tell": 8}}, "r²SCAN against r²SCAN+rVV10": {"on_each_member's_sign": {"agree": 8, "disagree": 0}, "on_each_pair's_order": {"agree": 23, "disagree": 0, "too_close_to_tell": 5}, "mean_difference": 0.215, "mean_absolute_difference_as_percent_of_the_mean_size": 26.5, "mean_absolute_difference_in_changes_between_members_as_percent_of_their_mean_size": 15.5}, "rev-vdW-DF2 against r²SCAN+rVV10": {"on_each_member's_sign": {"agree": 8, "disagree": 0}, "on_each_pair's_order": {"agree": 24, "disagree": 0, "too_close_to_tell": 4}, "mean_difference": 0.0163, "mean_absolute_difference_as_percent_of_the_mean_size": 4.2, "mean_absolute_difference_in_changes_between_members_as_percent_of_their_mean_size": 6.9}, "PBE0-D3(BJ) against r²SCAN+rVV10": {"on_each_member's_sign": {"agree": 8, "disagree": 0}, "on_each_pair's_order": {"agree": 21, "disagree": 0, "too_close_to_tell": 7}, "mean_difference": 0.0263, "mean_absolute_difference_as_percent_of_the_mean_size": 6.9, "mean_absolute_difference_in_changes_between_members_as_percent_of_their_mean_size": 13.4}}}, {"quantity": "the barrier at the bond with the lowest top, in eV", "methods_and_checks": ["Plane-wave PAW DFT in VASP 6.6.1, at Γ, in periodic amorphous cells with no surface, which a learned potential quenched or annealed and DFT relaxed. The learned potential PET-MAD searched the bonds, and r²SCAN+rVV10 repeated a few. The other methods are single points at its structures. A molecule H–Y splits across a bond M–X, to give M–Y and X–H. It reacts, with no second one to help it, and energies have no zero-point term. A top is a path's highest saddle, and its barrier counts from the lowest minimum found before it, inside the film. A lowest value is among the few bonds that DFT repeated, and a typical one is a mean over about three near the potential's median. Energies over the free gas include the strain of making room in a cell of fixed volume, which a surface would spare, and which can outweigh the bonds' own energies in a dense film or for a large molecule. At a metal, Y usually ends among several cations, of which M is only one and needn't be the nearest, so a film's different bonds can give much the same products. In a silicate X may have no second Si, so that the reaction there cuts no bridge between two Si. These reactions missed our thin check against measurements: the lowest energies of reaction were about 1.1 eV (530%) too low, the measured ones lay between our lowest and typical ones, and one of three orders was wrong. In small molecules all four functionals put such tops about 0.2 eV (15%) under CCSD(T)'s, so their agreement doesn't bound the error. A typical value is also unsure by about 0.2 eV (11 to 27%), from the choice of bonds. In films with a metal, a harder search moved values by up to 0.4 eV (about half their size), and a large molecule's typical ones by far more."], "members": [{"member": "H₂", "r²SCAN+rVV10": 2.2, "r²SCAN": 2.22, "rev-vdW-DF2": 2.19, "PBE0-D3(BJ)": 2.17}, {"member": "NH₃", "r²SCAN+rVV10": 0.98, "r²SCAN": 1.02, "rev-vdW-DF2": 0.96, "PBE0-D3(BJ)": 0.98}, {"member": "H₂O", "r²SCAN+rVV10": 0.93, "r²SCAN": 0.97, "rev-vdW-DF2": 0.94, "PBE0-D3(BJ)": 0.97}, {"member": "CH₃OH", "r²SCAN+rVV10": 0.85, "r²SCAN": 0.9, "rev-vdW-DF2": 0.86, "PBE0-D3(BJ)": 0.91}, {"member": "HF", "r²SCAN+rVV10": 0.93, "r²SCAN": 0.95, "rev-vdW-DF2": 0.94, "PBE0-D3(BJ)": 1.0}, {"member": "H₂S", "r²SCAN+rVV10": 1.58, "r²SCAN": 1.65, "rev-vdW-DF2": 1.58, "PBE0-D3(BJ)": 1.6}, {"member": "HCl", "r²SCAN+rVV10": 1.16, "r²SCAN": 1.21, "rev-vdW-DF2": 1.2, "PBE0-D3(BJ)": 1.2}, {"member": "HBr", "note": "M and X stay bonded.", "r²SCAN+rVV10": 1.1, "r²SCAN": 1.15, "rev-vdW-DF2": 1.16, "PBE0-D3(BJ)": 1.11}], "agreement": {"margin": 0.1, "all methods": {"on_each_member's_sign": {"agree": 8, "disagree": 0}, "on_each_pair's_order": {"agree": 21, "disagree": 0, "too_close_to_tell": 7}}, "r²SCAN against r²SCAN+rVV10": {"on_each_member's_sign": {"agree": 8, "disagree": 0}, "on_each_pair's_order": {"agree": 22, "disagree": 0, "too_close_to_tell": 6}, "mean_difference": 0.0425, "mean_absolute_difference_as_percent_of_the_mean_size": 3.5, "mean_absolute_difference_in_changes_between_members_as_percent_of_their_mean_size": 4.0}, "rev-vdW-DF2 against r²SCAN+rVV10": {"on_each_member's_sign": {"agree": 8, "disagree": 0}, "on_each_pair's_order": {"agree": 21, "disagree": 0, "too_close_to_tell": 7}, "mean_difference": 0.0125, "mean_absolute_difference_as_percent_of_the_mean_size": 1.6, "mean_absolute_difference_in_changes_between_members_as_percent_of_their_mean_size": 6.2}, "PBE0-D3(BJ) against r²SCAN+rVV10": {"on_each_member's_sign": {"agree": 8, "disagree": 0}, "on_each_pair's_order": {"agree": 21, "disagree": 0, "too_close_to_tell": 7}, "mean_difference": 0.0262, "mean_absolute_difference_as_percent_of_the_mean_size": 2.8, "mean_absolute_difference_in_changes_between_members_as_percent_of_their_mean_size": 8.2}}}, {"quantity": "the lowest energy of reaction, in eV", "methods_and_checks": ["Plane-wave PAW DFT in VASP 6.6.1, at Γ, in periodic amorphous cells with no surface, which a learned potential quenched or annealed and DFT relaxed. The learned potential PET-MAD searched the bonds, and r²SCAN+rVV10 repeated a few. The other methods are single points at its structures. A molecule H–Y splits across a bond M–X, to give M–Y and X–H. It reacts, with no second one to help it, and energies have no zero-point term. A top is a path's highest saddle, and its barrier counts from the lowest minimum found before it, inside the film. A lowest value is among the few bonds that DFT repeated, and a typical one is a mean over about three near the potential's median. Energies over the free gas include the strain of making room in a cell of fixed volume, which a surface would spare, and which can outweigh the bonds' own energies in a dense film or for a large molecule. At a metal, Y usually ends among several cations, of which M is only one and needn't be the nearest, so a film's different bonds can give much the same products. In a silicate X may have no second Si, so that the reaction there cuts no bridge between two Si. These reactions missed our thin check against measurements: the lowest energies of reaction were about 1.1 eV (530%) too low, the measured ones lay between our lowest and typical ones, and one of three orders was wrong. In small molecules all four functionals put such tops about 0.2 eV (15%) under CCSD(T)'s, so their agreement doesn't bound the error. A typical value is also unsure by about 0.2 eV (11 to 27%), from the choice of bonds. In films with a metal, a harder search moved values by up to 0.4 eV (about half their size), and a large molecule's typical ones by far more."], "members": [{"member": "H₂", "r²SCAN+rVV10": 0.7, "r²SCAN": 0.8, "rev-vdW-DF2": 0.64, "PBE0-D3(BJ)": 0.58}, {"member": "NH₃", "r²SCAN+rVV10": -0.2, "r²SCAN": -0.05, "rev-vdW-DF2": -0.2, "PBE0-D3(BJ)": -0.25}, {"member": "H₂O", "r²SCAN+rVV10": -0.76, "r²SCAN": -0.64, "rev-vdW-DF2": -0.74, "PBE0-D3(BJ)": -0.72}, {"member": "CH₃OH", "r²SCAN+rVV10": -0.8, "r²SCAN": -0.55, "rev-vdW-DF2": -0.77, "PBE0-D3(BJ)": -0.78}, {"member": "HF", "r²SCAN+rVV10": -0.98, "r²SCAN": -0.92, "rev-vdW-DF2": -0.89, "PBE0-D3(BJ)": -0.91}, {"member": "H₂S", "r²SCAN+rVV10": -0.02, "r²SCAN": 0.19, "rev-vdW-DF2": -0.05, "PBE0-D3(BJ)": -0.14}, {"member": "HCl", "r²SCAN+rVV10": -0.39, "r²SCAN": -0.22, "rev-vdW-DF2": -0.35, "PBE0-D3(BJ)": -0.44}, {"member": "HBr", "r²SCAN+rVV10": -0.34, "r²SCAN": -0.13, "rev-vdW-DF2": -0.31, "PBE0-D3(BJ)": -0.44}], "agreement": {"margin": 0.1, "all methods": {"on_each_member's_sign": {"agree": 6, "disagree": 1, "too_close_to_tell": 1}, "on_each_pair's_order": {"agree": 25, "disagree": 0, "too_close_to_tell": 3}}, "r²SCAN against r²SCAN+rVV10": {"on_each_member's_sign": {"agree": 6, "disagree": 0, "too_close_to_tell": 2}, "on_each_pair's_order": {"agree": 25, "disagree": 0, "too_close_to_tell": 3}, "mean_difference": 0.159, "mean_absolute_difference_as_percent_of_the_mean_size": 30.3, "mean_absolute_difference_in_changes_between_members_as_percent_of_their_mean_size": 12.5}, "rev-vdW-DF2 against r²SCAN+rVV10": {"on_each_member's_sign": {"agree": 7, "disagree": 0, "too_close_to_tell": 1}, "on_each_pair's_order": {"agree": 26, "disagree": 0, "too_close_to_tell": 2}, "mean_difference": 0.015, "mean_absolute_difference_as_percent_of_the_mean_size": 7.2, "mean_absolute_difference_in_changes_between_members_as_percent_of_their_mean_size": 8.6}, "PBE0-D3(BJ) against r²SCAN+rVV10": {"on_each_member's_sign": {"agree": 7, "disagree": 0, "too_close_to_tell": 1}, "on_each_pair's_order": {"agree": 26, "disagree": 0, "too_close_to_tell": 2}, "mean_difference": -0.0387, "mean_absolute_difference_as_percent_of_the_mean_size": 13.6, "mean_absolute_difference_in_changes_between_members_as_percent_of_their_mean_size": 14.3}}}, {"quantity": "a typical top over the free gas, in eV", "methods_and_checks": ["Plane-wave PAW DFT in VASP 6.6.1, at Γ, in periodic amorphous cells with no surface, which a learned potential quenched or annealed and DFT relaxed. The learned potential PET-MAD searched the bonds, and r²SCAN+rVV10 repeated a few. The other methods are single points at its structures. A molecule H–Y splits across a bond M–X, to give M–Y and X–H. It reacts, with no second one to help it, and energies have no zero-point term. A top is a path's highest saddle, and its barrier counts from the lowest minimum found before it, inside the film. A lowest value is among the few bonds that DFT repeated, and a typical one is a mean over about three near the potential's median. Energies over the free gas include the strain of making room in a cell of fixed volume, which a surface would spare, and which can outweigh the bonds' own energies in a dense film or for a large molecule. At a metal, Y usually ends among several cations, of which M is only one and needn't be the nearest, so a film's different bonds can give much the same products. In a silicate X may have no second Si, so that the reaction there cuts no bridge between two Si. These reactions missed our thin check against measurements: the lowest energies of reaction were about 1.1 eV (530%) too low, the measured ones lay between our lowest and typical ones, and one of three orders was wrong. In small molecules all four functionals put such tops about 0.2 eV (15%) under CCSD(T)'s, so their agreement doesn't bound the error. A typical value is also unsure by about 0.2 eV (11 to 27%), from the choice of bonds. In films with a metal, a harder search moved values by up to 0.4 eV (about half their size), and a large molecule's typical ones by far more."], "members": [{"member": "H₂", "note": "It's over 3 bonds.", "r²SCAN+rVV10": 2.64, "r²SCAN": 2.73, "rev-vdW-DF2": 2.56, "PBE0-D3(BJ)": 2.59}, {"member": "NH₃", "note": "It's over 3 bonds.", "r²SCAN+rVV10": 1.66, "r²SCAN": 1.9, "rev-vdW-DF2": 1.62, "PBE0-D3(BJ)": 1.69}, {"member": "H₂O", "note": "It's over 3 bonds. A doubt at one of them: The path's stretches weren't all joined by saddles' own descents, so it may have a further hump.", "r²SCAN+rVV10": 1.38, "r²SCAN": 1.57, "rev-vdW-DF2": 1.39, "PBE0-D3(BJ)": 1.5}, {"member": "CH₃OH", "note": "It's over 3 bonds.", "r²SCAN+rVV10": 1.44, "r²SCAN": 1.78, "rev-vdW-DF2": 1.39, "PBE0-D3(BJ)": 1.57}, {"member": "HF", "note": "It's over 3 bonds. A doubt at one of them: The path's stretches weren't all joined by saddles' own descents, so it may have a further hump.", "r²SCAN+rVV10": 0.95, "r²SCAN": 1.09, "rev-vdW-DF2": 0.98, "PBE0-D3(BJ)": 1.12}, {"member": "H₂S", "note": "It's over 3 bonds. M and X stay bonded at 1 of them.", "r²SCAN+rVV10": 2.04, "r²SCAN": 2.36, "rev-vdW-DF2": 1.96, "PBE0-D3(BJ)": 2.04}, {"member": "HCl", "note": "It's over 3 bonds. A doubt at one of them: The path's stretches weren't all joined by saddles' own descents, so it may have a further hump.", "r²SCAN+rVV10": 1.46, "r²SCAN": 1.71, "rev-vdW-DF2": 1.42, "PBE0-D3(BJ)": 1.49}, {"member": "HBr", "note": "It's over 3 bonds. M and X stay bonded at 2 of them. A doubt at one of them: The path's own end is only 0.01 eV under its top, so the way on to the products' lowest form may pass higher.", "r²SCAN+rVV10": 1.52, "r²SCAN": 1.81, "rev-vdW-DF2": 1.49, "PBE0-D3(BJ)": 1.5}], "agreement": {"margin": 0.1, "all methods": {"on_each_member's_sign": {"agree": 8, "disagree": 0}, "on_each_pair's_order": {"agree": 21, "disagree": 0, "too_close_to_tell": 7}}, "r²SCAN against r²SCAN+rVV10": {"on_each_member's_sign": {"agree": 8, "disagree": 0}, "on_each_pair's_order": {"agree": 22, "disagree": 0, "too_close_to_tell": 6}, "mean_difference": 0.233, "mean_absolute_difference_as_percent_of_the_mean_size": 14.2, "mean_absolute_difference_in_changes_between_members_as_percent_of_their_mean_size": 18.7}, "rev-vdW-DF2 against r²SCAN+rVV10": {"on_each_member's_sign": {"agree": 8, "disagree": 0}, "on_each_pair's_order": {"agree": 22, "disagree": 0, "too_close_to_tell": 6}, "mean_difference": -0.035, "mean_absolute_difference_as_percent_of_the_mean_size": 2.8, "mean_absolute_difference_in_changes_between_members_as_percent_of_their_mean_size": 8.1}, "PBE0-D3(BJ) against r²SCAN+rVV10": {"on_each_member's_sign": {"agree": 8, "disagree": 0}, "on_each_pair's_order": {"agree": 22, "disagree": 0, "too_close_to_tell": 6}, "mean_difference": 0.0513, "mean_absolute_difference_as_percent_of_the_mean_size": 4.2, "mean_absolute_difference_in_changes_between_members_as_percent_of_their_mean_size": 16.7}}}, {"quantity": "a typical barrier, in eV", "methods_and_checks": ["Plane-wave PAW DFT in VASP 6.6.1, at Γ, in periodic amorphous cells with no surface, which a learned potential quenched or annealed and DFT relaxed. The learned potential PET-MAD searched the bonds, and r²SCAN+rVV10 repeated a few. The other methods are single points at its structures. A molecule H–Y splits across a bond M–X, to give M–Y and X–H. It reacts, with no second one to help it, and energies have no zero-point term. A top is a path's highest saddle, and its barrier counts from the lowest minimum found before it, inside the film. A lowest value is among the few bonds that DFT repeated, and a typical one is a mean over about three near the potential's median. Energies over the free gas include the strain of making room in a cell of fixed volume, which a surface would spare, and which can outweigh the bonds' own energies in a dense film or for a large molecule. At a metal, Y usually ends among several cations, of which M is only one and needn't be the nearest, so a film's different bonds can give much the same products. In a silicate X may have no second Si, so that the reaction there cuts no bridge between two Si. These reactions missed our thin check against measurements: the lowest energies of reaction were about 1.1 eV (530%) too low, the measured ones lay between our lowest and typical ones, and one of three orders was wrong. In small molecules all four functionals put such tops about 0.2 eV (15%) under CCSD(T)'s, so their agreement doesn't bound the error. A typical value is also unsure by about 0.2 eV (11 to 27%), from the choice of bonds. In films with a metal, a harder search moved values by up to 0.4 eV (about half their size), and a large molecule's typical ones by far more."], "members": [{"member": "H₂", "note": "It's over 3 bonds.", "r²SCAN+rVV10": 2.72, "r²SCAN": 2.75, "rev-vdW-DF2": 2.64, "PBE0-D3(BJ)": 2.7}, {"member": "NH₃", "note": "It's over 3 bonds.", "r²SCAN+rVV10": 1.48, "r²SCAN": 1.5, "rev-vdW-DF2": 1.39, "PBE0-D3(BJ)": 1.48}, {"member": "H₂O", "note": "It's over 3 bonds. A doubt at one of them: The path's stretches weren't all joined by saddles' own descents, so it may have a further hump.", "r²SCAN+rVV10": 1.8, "r²SCAN": 1.83, "rev-vdW-DF2": 1.72, "PBE0-D3(BJ)": 1.84}, {"member": "CH₃OH", "note": "It's over 3 bonds.", "r²SCAN+rVV10": 1.89, "r²SCAN": 1.91, "rev-vdW-DF2": 1.74, "PBE0-D3(BJ)": 1.93}, {"member": "HF", "note": "It's over 3 bonds. A doubt at one of them: The path's stretches weren't all joined by saddles' own descents, so it may have a further hump.", "r²SCAN+rVV10": 1.41, "r²SCAN": 1.44, "rev-vdW-DF2": 1.38, "PBE0-D3(BJ)": 1.49}, {"member": "H₂S", "note": "It's over 3 bonds. M and X stay bonded at 1 of them.", "r²SCAN+rVV10": 2.33, "r²SCAN": 2.38, "rev-vdW-DF2": 2.19, "PBE0-D3(BJ)": 2.34}, {"member": "HCl", "note": "It's over 3 bonds. A doubt at one of them: The path's stretches weren't all joined by saddles' own descents, so it may have a further hump.", "r²SCAN+rVV10": 1.55, "r²SCAN": 1.57, "rev-vdW-DF2": 1.46, "PBE0-D3(BJ)": 1.55}, {"member": "HBr", "note": "It's over 3 bonds. M and X stay bonded at 2 of them. A doubt at one of them: The path's own end is only 0.01 eV under its top, so the way on to the products' lowest form may pass higher.", "r²SCAN+rVV10": 1.67, "r²SCAN": 1.69, "rev-vdW-DF2": 1.61, "PBE0-D3(BJ)": 1.65}], "agreement": {"margin": 0.1, "all methods": {"on_each_member's_sign": {"agree": 8, "disagree": 0}, "on_each_pair's_order": {"agree": 23, "disagree": 0, "too_close_to_tell": 5}}, "r²SCAN against r²SCAN+rVV10": {"on_each_member's_sign": {"agree": 8, "disagree": 0}, "on_each_pair's_order": {"agree": 25, "disagree": 0, "too_close_to_tell": 3}, "mean_difference": 0.0275, "mean_absolute_difference_as_percent_of_the_mean_size": 1.5, "mean_absolute_difference_in_changes_between_members_as_percent_of_their_mean_size": 2.1}, "rev-vdW-DF2 against r²SCAN+rVV10": {"on_each_member's_sign": {"agree": 8, "disagree": 0}, "on_each_pair's_order": {"agree": 24, "disagree": 0, "too_close_to_tell": 4}, "mean_difference": -0.09, "mean_absolute_difference_as_percent_of_the_mean_size": 4.8, "mean_absolute_difference_in_changes_between_members_as_percent_of_their_mean_size": 8.8}, "PBE0-D3(BJ) against r²SCAN+rVV10": {"on_each_member's_sign": {"agree": 8, "disagree": 0}, "on_each_pair's_order": {"agree": 23, "disagree": 0, "too_close_to_tell": 5}, "mean_difference": 0.0162, "mean_absolute_difference_as_percent_of_the_mean_size": 1.4, "mean_absolute_difference_in_changes_between_members_as_percent_of_their_mean_size": 7.8}}}, {"quantity": "a typical energy of reaction, in eV", "methods_and_checks": ["Plane-wave PAW DFT in VASP 6.6.1, at Γ, in periodic amorphous cells with no surface, which a learned potential quenched or annealed and DFT relaxed. The learned potential PET-MAD searched the bonds, and r²SCAN+rVV10 repeated a few. The other methods are single points at its structures. A molecule H–Y splits across a bond M–X, to give M–Y and X–H. It reacts, with no second one to help it, and energies have no zero-point term. A top is a path's highest saddle, and its barrier counts from the lowest minimum found before it, inside the film. A lowest value is among the few bonds that DFT repeated, and a typical one is a mean over about three near the potential's median. Energies over the free gas include the strain of making room in a cell of fixed volume, which a surface would spare, and which can outweigh the bonds' own energies in a dense film or for a large molecule. At a metal, Y usually ends among several cations, of which M is only one and needn't be the nearest, so a film's different bonds can give much the same products. In a silicate X may have no second Si, so that the reaction there cuts no bridge between two Si. These reactions missed our thin check against measurements: the lowest energies of reaction were about 1.1 eV (530%) too low, the measured ones lay between our lowest and typical ones, and one of three orders was wrong. In small molecules all four functionals put such tops about 0.2 eV (15%) under CCSD(T)'s, so their agreement doesn't bound the error. A typical value is also unsure by about 0.2 eV (11 to 27%), from the choice of bonds. In films with a metal, a harder search moved values by up to 0.4 eV (about half their size), and a large molecule's typical ones by far more."], "members": [{"member": "H₂", "note": "It's over 3 bonds.", "r²SCAN+rVV10": 1.4, "r²SCAN": 1.49, "rev-vdW-DF2": 1.31, "PBE0-D3(BJ)": 1.3}, {"member": "NH₃", "note": "It's over 3 bonds.", "r²SCAN+rVV10": 1.03, "r²SCAN": 1.27, "rev-vdW-DF2": 1.03, "PBE0-D3(BJ)": 1.07}, {"member": "H₂O", "note": "It's over 3 bonds.", "r²SCAN+rVV10": 0.24, "r²SCAN": 0.44, "rev-vdW-DF2": 0.34, "PBE0-D3(BJ)": 0.33}, {"member": "CH₃OH", "note": "It's over 3 bonds.", "r²SCAN+rVV10": 0.35, "r²SCAN": 0.7, "rev-vdW-DF2": 0.37, "PBE0-D3(BJ)": 0.45}, {"member": "HF", "note": "It's over 3 bonds.", "r²SCAN+rVV10": -0.06, "r²SCAN": 0.1, "rev-vdW-DF2": 0.07, "PBE0-D3(BJ)": 0.12}, {"member": "H₂S", "note": "It's over 3 bonds. M and X stay bonded at 1 of them.", "r²SCAN+rVV10": 1.32, "r²SCAN": 1.64, "rev-vdW-DF2": 1.3, "PBE0-D3(BJ)": 1.27}, {"member": "HCl", "note": "It's over 3 bonds.", "r²SCAN+rVV10": 0.91, "r²SCAN": 1.18, "rev-vdW-DF2": 0.94, "PBE0-D3(BJ)": 0.94}, {"member": "HBr", "note": "It's over 3 bonds. M and X stay bonded at 2 of them.", "r²SCAN+rVV10": 1.2, "r²SCAN": 1.49, "rev-vdW-DF2": 1.2, "PBE0-D3(BJ)": 1.16}], "agreement": {"margin": 0.1, "all methods": {"on_each_member's_sign": {"agree": 7, "disagree": 0, "too_close_to_tell": 1}, "on_each_pair's_order": {"agree": 22, "disagree": 0, "too_close_to_tell": 6}}, "r²SCAN against r²SCAN+rVV10": {"on_each_member's_sign": {"agree": 7, "disagree": 0, "too_close_to_tell": 1}, "on_each_pair's_order": {"agree": 25, "disagree": 0, "too_close_to_tell": 3}, "mean_difference": 0.24, "mean_absolute_difference_as_percent_of_the_mean_size": 29.5, "mean_absolute_difference_in_changes_between_members_as_percent_of_their_mean_size": 16.0}, "rev-vdW-DF2 against r²SCAN+rVV10": {"on_each_member's_sign": {"agree": 7, "disagree": 0, "too_close_to_tell": 1}, "on_each_pair's_order": {"agree": 24, "disagree": 0, "too_close_to_tell": 4}, "mean_difference": 0.0213, "mean_absolute_difference_as_percent_of_the_mean_size": 6.0, "mean_absolute_difference_in_changes_between_members_as_percent_of_their_mean_size": 12.3}, "PBE0-D3(BJ) against r²SCAN+rVV10": {"on_each_member's_sign": {"agree": 7, "disagree": 0, "too_close_to_tell": 1}, "on_each_pair's_order": {"agree": 26, "disagree": 0, "too_close_to_tell": 2}, "mean_difference": 0.0313, "mean_absolute_difference_as_percent_of_the_mean_size": 9.7, "mean_absolute_difference_in_changes_between_members_as_percent_of_their_mean_size": 17.0}}}]}